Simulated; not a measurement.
{"formula": "Li2FeSiO4", "space_group": "Pmn2_1", "property": "effective masses", "method": {"name": "r²SCAN+U without spin–orbit coupling or phonons, as the bare bands' conductivity masses, averaged over each edge's carriers at 300 K", "program": "The DFT code and BoltzTraP2 26.3.1"}, "notes": ["A carrier's mass is the harmonic mean over directions.", "The distance to the next band is the least at one k-point, among the states within 0.1 eV of the edge.", "The moments are held in their order, which a real crystal may have lost at 300 K. Another order, even of nearly the same energy, can halve or double a heavy mass.", "Values are capped at 50 mₑ. A heavier mass is only rough, and the interpolation's noise can make it far too light.", "These masses can depend strongly on the U, and with the same U two codes differed by a quarter in one of our tests. Real carriers in such a crystal may hop as small polarons, which are left out.", "The remaining notes are on the crystal's structure and ground state.", "In our tests on oxides, the gap in r²SCAN with a U missed measured ones by 0.5 eV on average, and was about as often too wide as too narrow.", "r²SCAN+U can choose the wrong magnetic order, or give one to a crystal that really has none."], "caution": "Some of these results are doubtful; see the notes after them.", "structure": {"cell": {"a": 6.282, "b": 5.305, "c": 4.926}, "sites": [["Li", "4b", 0.25, 0.1689, 0], ["Fe", "2a", 0, 0.3211, 0.493], ["Si", "2a", 0, 0.6695, 0.0091], ["O", "2a", 0, 0.3737, 0.9115], ["O", "2a", 0, 0.6795, 0.3406], ["O", "4b", 0.2136, 0.8144, 0.898]], "relaxed_in": "r²SCAN+U (U = 2.5 eV on Fe)", "starting_structure": "a measured one from the Crystallography Open Database"}, "values": {"electron_mass_mₑ": 0.71, "electron_masses_by_direction_mₑ": {"along c": 0.62, "along b": 0.65, "along a": 0.93}, "electron_density_of_states_mass_mₑ": 0.67, "effective_density_of_conduction_states_at_300_K_per_cm3": 1.4e+19, "distance_to_the_next_conduction_band_of_its_spin_eV": 0.15, "hole_mass_mₑ": 31, "hole_masses_by_direction_mₑ": {"along b": 11, "along a": "over 50", "along c": "over 50"}, "hole_density_of_states_mass_mₑ": 23, "effective_density_of_valence_states_at_300_K_per_cm3": 2.8e+21, "distance_to_the_next_valence_band_of_its_spin_eV": 0.0}, "ground_state": {"method": "r²SCAN+U", "program": "dft", "energy_above_hull_meV_per_atom": 0, "magnetic_order": "antiferromagnetic"}, "notes_on_the_results": {"notes": ["Holes: 11.0 mₑ along b, 370 along a and 450 along c, with a harmonic mean of 31.4. Their density-of-states mass, with all bands and valleys, is 23.3 mₑ. At the edge's own wavevector, the next band of its spin lies 0.03 eV lower. Among the states within 0.1 eV of the edge, that vertical distance falls to zero.", "The magnetic cell is twice as large as the crystal's primitive cell. That folds the bands, so the next band can be the same one, brought from another wavevector.", "The remaining notes are on the crystal's structure and ground state.", "The lowest calculated mixture of competing phases rests on the fitted energy of Fe, with which that metal's compounds are usually off by 0.1 eV for each of its atoms, and seldom by over 0.3. Alloys and other metal-rich compounds of Fe are left out in r²SCAN+U, and one of them might lower the mixture."], "on_the_method": {"known_error": "We have no test on magnets or on bands as narrow as its holes', whose masses depend strongly on the functional and the U, and whose real carriers often hop as small polarons."}}, "run_times": {"this_property": ["r²SCAN+U single point with band energies, 5 runs (32 atoms, 120 k-points, spin-polarised): from 44 s (bands at 63 k-points) to 2.2 min (bands at 320 k-points) on 16 vCPUs (AMD EPYC), summing to 7.0 min.", "BoltzTraP2, band interpolation and Boltzmann transport (32 atoms, 12 bands, 224 irreducible k-points): 7 s on 4 vCPUs (AMD EPYC).", "Together these used 1.9 vCPU-hours."]}}